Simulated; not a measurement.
{"material": "amorphous Sr₀.₈Al₀.₂O₀.₆₇N₀.₂₉ on 4H-SiC", "family": "amorphous insulators on GaN and silicon carbide", "design": {"channel": "4H-SiC", "host": "Sr", "guest": "Al", "share": 0.2, "nitrogen": 0.3}, "what": "one periodic stack of amorphous Sr₀.₈Al₀.₂O₀.₆₇N₀.₂₉ and 4H-SiC(0001), with two interfaces", "formula": "Al10Sr42C120H24N18O42Si120", "method": "Quenched from the melt with the learned potential PET-MAD, and partly relaxed in r²SCAN with the channel's inner planes held. The barriers use this stack's line-up, HSE06 edges for the channel, and dielectric-dependent PBE0 edges for the vibrating glass. The channel is two mirrored halves, whose backs are capped with hydrogen and face each other across a gap.", "check_against_measurements": {"summary": "Barriers for holes were compared with 18 photoemission values from three groups, mostly of simple oxides on GaN. A change of insulator within one group's values was 0.63 eV off, against 1.03 eV for predicting no change, but among the metal oxides alone it was hardly better than predicting no change. Barriers for electrons failed the same check (1.6 eV off, no better than no change), and oxynitrides, the interface's own dipole and the other properties are unchecked.", "properties": {"barrier for holes": {"bar": "missed, with an error in a change of 0.63 eV, where 0.5 was allowed and predicting no change gives 1.03", "least_change_taken_as_resolved": "0.65 eV"}}, "failed": {"barrier for electrons": "an error in a change of 1.63 eV, against a bar of 0.50 and 1.60 for predicting no change"}}, "known_limit": "Against 12 measured cases on GaN and SiC, ten of this method's conduction edges were within about 0.8 eV, as often high as low. MgO's was about 3 eV too low, and that of an oxide of Al and Ti 1.5 eV too high. So a change in the barrier for electrons between insulators was no better than predicting none.", "caveats": ["By our own rule, a cell is partly crystallised if its cations' strongest Bragg peak is over half a perfect crystal's. Glassy ones have 0.15 to 0.4 of it, and some lie between.", "The hybrid's gaps of these glasses can miss those of real films by about 2 eV either way. Silica's is 9.9 eV against a measured 8.9 (Afanas'ev and Stesmans, 2000), and MgO's barriers on GaN are 2.3 eV for holes and 0.1 for electrons, against a measured 1.2 and 2.8 (Supardan and colleagues, 2019)."], "quench_ps": 13.8, "partly_crystallised": false, "strongest_bragg_peak_of_the_cations": 0.199, "barriers_ev": {"electrons": null, "holes": null}, "r2scan_gap_at_one_k_point_ev": 0.07, "largest_force_left_ev_angstrom": 0.331, "structure_from_learned_potential": {"lattice_angstrom": [[9.228, 5.328, 0.0], [-9.228, 5.328, 0.0], [0.0, 0.0, 51.526]], "sites_fractional": [["Si", 0.0043, 0.5103, 0.5328], ["Si", 0.174, 0.8434, 0.5381], ["Si", 0.9909, 0.9956, 0.5329], ["Si", 0.1552, 0.3244, 0.5379], ["Si", 0.3343, 0.6694, 0.5316], ["Si", 0.3429, 0.1717, 0.5326], ["Si", 0.4953, 0.5011, 0.5327], ["Si", 0.6705, 0.8343, 0.5304], ["Si", 0.5317, 0.0134, 0.5318], ["Si", 0.6692, 0.3415, 0.5338], ["Si", 0.8344, 0.6704, 0.5197], ["Si", 0.8067, 0.1524, 0.5314], ["C", 0.1704, 0.6749, 0.5211], ["C", 0.344, 0.0029, 0.5228], ["C", 0.166, 0.1633, 0.5223], ["C", 0.3265, 0.4969, 0.5212], ["C", 0.5043, 0.8349, 0.5195], ["C", 0.5027, 0.3401, 0.52], ["C", 0.6636, 0.6657, 0.5184], ["C", 0.8321, 0.0006, 0.5188], ["C", 0.6673, 0.1817, 0.5165], ["C", 0.8357, 0.503, 0.5193], ["C", 0.0042, 0.8368, 0.5202], ["C", 0.991, 0.3302, 0.5231], ["Si", 0.1677, 0.6687, 0.4838], ["Si", 0.3357, 0.9999, 0.4844], ["Si", 0.1667, 0.1669, 0.4844], ["Si", 0.3307, 0.4978, 0.484], ["Si", 0.5003, 0.834, 0.4828], ["Si", 0.5, 0.3338, 0.4834], ["Si", 0.6643, 0.666, 0.4816], ["Si", 0.8335, 0.0009, 0.4826], ["Si", 0.6661, 0.1694, 0.4816], ["Si", 0.8334, 0.498, 0.4821], ["Si", 0.0033, 0.8357, 0.4825], ["Si", 0.9987, 0.3326, 0.4845], ["C", 0.1667, 0.5, 0.4709], ["C", 0.3333, 0.8333, 0.4709], ["C", 0.1667, 1.0, 0.4709], ["C", 0.3333, 0.3333, 0.4709], ["C", 0.5, 0.6667, 0.4709], ["C", 0.5, 0.1667, 0.4709], ["C", 0.6667, 0.5, 0.4709], ["C", 0.8333, 0.8333, 0.4709], ["C", 0.6667, 1.0, 0.4709], ["C", 0.8333, 0.3333, 0.4709], ["C", 0.0, 0.6667, 0.4709], ["C", 0.0, 0.1667, 0.4709], ["Si", 0.1667, 0.5, 0.4341], ["Si", 0.3333, 0.8333, 0.4341], ["Si", 0.1667, 1.0, 0.4341], ["Si", 0.3333, 0.3333, 0.4341], ["Si", 0.5, 0.6667, 0.4341], ["Si", 0.5, 0.1667, 0.4341], ["Si", 0.6667, 0.5, 0.4341], ["Si", 0.8333, 0.8333, 0.4341], ["Si", 0.6667, 1.0, 0.4341], ["Si", 0.8333, 0.3333, 0.4341], ["Si", 0.0, 0.6667, 0.4341], ["Si", 0.0, 0.1667, 0.4341], ["C", 0.1667, 0.6667, 0.4219], ["C", 0.3333, 0.0, 0.4219], ["C", 0.1667, 0.1667, 0.4219], ["C", 0.3333, 0.5, 0.4219], ["C", 0.5, 0.8333, 0.4219], ["C", 0.5, 0.3333, 0.4219], ["C", 0.6667, 0.6667, 0.4219], ["C", 0.8333, 0.0, 0.4219], ["C", 0.6667, 0.1667, 0.4219], ["C", 0.8333, 0.5, 0.4219], ["C", 0.0, 0.8333, 0.4219], ["C", 0.0, 0.3333, 0.4219], ["Si", 0.1667, 0.6667, 0.3852], ["Si", 0.3333, 0.0, 0.3852], ["Si", 0.1667, 0.1667, 0.3852], ["Si", 0.3333, 0.5, 0.3852], ["Si", 0.5, 0.8333, 0.3852], ["Si", 0.5, 0.3333, 0.3852], ["Si", 0.6667, 0.6667, 0.3852], ["Si", 0.8333, 0.0, 0.3852], ["Si", 0.6667, 0.1667, 0.3852], ["Si", 0.8333, 0.5, 0.3852], ["Si", 0.0, 0.8333, 0.3852], ["Si", 0.0, 0.3333, 0.3852], ["C", 1.0, 0.5, 0.3731], ["C", 0.1667, 0.8333, 0.3731], ["C", 0.0, 0.0, 0.3731], ["C", 0.1667, 0.3333, 0.3731], ["C", 0.3333, 0.6667, 0.3731], ["C", 0.3333, 0.1667, 0.3731], ["C", 0.5, 0.5, 0.3731], ["C", 0.6667, 0.8333, 0.3731], ["C", 0.5, 1.0, 0.3731], ["C", 0.6667, 0.3333, 0.3731], ["C", 0.8333, 0.6667, 0.3731], ["C", 0.8333, 0.1667, 0.3731], ["Si", 1.0, 0.5, 0.3364], ["Si", 0.1667, 0.8333, 0.3364], ["Si", 0.0, 0.0, 0.3364], ["Si", 0.1667, 0.3333, 0.3364], ["Si", 0.3333, 0.6667, 0.3364], ["Si", 0.3333, 0.1667, 0.3364], ["Si", 0.5, 0.5, 0.3364], ["Si", 0.6667, 0.8333, 0.3364], ["Si", 0.5, 1.0, 0.3364], ["Si", 0.6667, 0.3333, 0.3364], ["Si", 0.8333, 0.6667, 0.3364], ["Si", 0.8333, 0.1667, 0.3364], ["C", 0.1667, 0.6667, 0.3241], ["C", 0.3333, 0.0, 0.3241], ["C", 0.1667, 0.1667, 0.3241], ["C", 0.3333, 0.5, 0.3241], ["C", 0.5, 0.8333, 0.3241], ["C", 0.5, 0.3333, 0.3241], ["C", 0.6667, 0.6667, 0.3241], ["C", 0.8333, 0.0, 0.3241], ["C", 0.6667, 0.1667, 0.3241], ["C", 0.8333, 0.5, 0.3241], ["C", 0.0, 0.8333, 0.3241], ["C", 0.0, 0.3333, 0.3241], ["H", 0.1667, 0.6667, 0.3034], ["H", 0.3333, 0.0, 0.3034], ["H", 0.1667, 0.1667, 0.3034], ["H", 0.3333, 0.5, 0.3034], ["H", 0.5, 0.8333, 0.3034], ["H", 0.5, 0.3333, 0.3034], ["H", 0.6667, 0.6667, 0.3034], ["H", 0.8333, 0.0, 0.3034], ["H", 0.6667, 0.1667, 0.3034], ["H", 0.8333, 0.5, 0.3034], ["H", 0.0, 0.8333, 0.3034], ["H", 0.0, 0.3333, 0.3034], ["Si", 0.0025, 0.5044, 0.001], ["Si", 0.1694, 0.8371, 0.9999], ["Si", 0.0017, 0.0028, 0.9989], ["Si", 0.1683, 0.3363, 0.0019], ["Si", 0.3335, 0.6676, 0.998], ["Si", 0.3362, 0.1719, 0.9997], ["Si", 0.5003, 0.5025, 0.0004], ["Si", 0.6672, 0.8354, 0.006], ["Si", 0.5096, 0.0039, 0.9986], ["Si", 0.6677, 0.338, 0.9995], ["Si", 0.8401, 0.6713, 0.999], ["Si", 0.8367, 0.1781, 0.0002], ["C", 0.1703, 0.6708, 0.0118], ["C", 0.3389, 0.0041, 0.0108], ["C", 0.1684, 0.1679, 0.0122], ["C", 0.3358, 0.5045, 0.0122], ["C", 0.499, 0.8333, 0.0123], ["C", 0.5012, 0.337, 0.0124], ["C", 0.6704, 0.6687, 0.0117], ["C", 0.8346, 0.0066, 0.0116], ["C", 0.6692, 0.1717, 0.0124], ["C", 0.8348, 0.5038, 0.0123], ["C", 0.0027, 0.8368, 0.0125], ["C", 0.0025, 0.3376, 0.0131], ["Si", 0.1673, 0.6674, 0.0486], ["Si", 0.3345, 0.0011, 0.0483], ["Si", 0.1673, 0.1667, 0.0489], ["Si", 0.3331, 0.5004, 0.0489], ["Si", 0.499, 0.8332, 0.0493], ["Si", 0.5, 0.3335, 0.0489], ["Si", 0.6674, 0.6663, 0.0493], ["Si", 0.8339, 0.0017, 0.0492], ["Si", 0.6669, 0.1678, 0.0488], ["Si", 0.8336, 0.5008, 0.0488], ["Si", 0.0008, 0.8337, 0.0487], ["Si", 0.0004, 0.334, 0.0494], ["C", 0.1667, 0.5, 0.061], ["C", 0.3333, 0.8333, 0.061], ["C", 0.1667, 1.0, 0.061], ["C", 0.3333, 0.3333, 0.061], ["C", 0.5, 0.6667, 0.061], ["C", 0.5, 0.1667, 0.061], ["C", 0.6667, 0.5, 0.061], ["C", 0.8333, 0.8333, 0.061], ["C", 0.6667, 1.0, 0.061], ["C", 0.8333, 0.3333, 0.061], ["C", 0.0, 0.6667, 0.061], ["C", 0.0, 0.1667, 0.061], ["Si", 0.1667, 0.5, 0.0977], ["Si", 0.3333, 0.8333, 0.0977], ["Si", 0.1667, 1.0, 0.0977], ["Si", 0.3333, 0.3333, 0.0977], ["Si", 0.5, 0.6667, 0.0977], ["Si", 0.5, 0.1667, 0.0977], ["Si", 0.6667, 0.5, 0.0977], ["Si", 0.8333, 0.8333, 0.0977], ["Si", 0.6667, 1.0, 0.0977], ["Si", 0.8333, 0.3333, 0.0977], ["Si", 0.0, 0.6667, 0.0977], ["Si", 0.0, 0.1667, 0.0977], ["C", 0.1667, 0.6667, 0.11], ["C", 0.3333, 0.0, 0.11], ["C", 0.1667, 0.1667, 0.11], ["C", 0.3333, 0.5, 0.11], ["C", 0.5, 0.8333, 0.11], ["C", 0.5, 0.3333, 0.11], ["C", 0.6667, 0.6667, 0.11], ["C", 0.8333, 0.0, 0.11], ["C", 0.6667, 0.1667, 0.11], ["C", 0.8333, 0.5, 0.11], ["C", 0.0, 0.8333, 0.11], ["C", 0.0, 0.3333, 0.11], ["Si", 0.1667, 0.6667, 0.1466], ["Si", 0.3333, 0.0, 0.1466], ["Si", 0.1667, 0.1667, 0.1466], ["Si", 0.3333, 0.5, 0.1466], ["Si", 0.5, 0.8333, 0.1466], ["Si", 0.5, 0.3333, 0.1466], ["Si", 0.6667, 0.6667, 0.1466], ["Si", 0.8333, 0.0, 0.1466], ["Si", 0.6667, 0.1667, 0.1466], ["Si", 0.8333, 0.5, 0.1466], ["Si", 0.0, 0.8333, 0.1466], ["Si", 0.0, 0.3333, 0.1466], ["C", 1.0, 0.5, 0.1587], ["C", 0.1667, 0.8333, 0.1587], ["C", 0.0, 0.0, 0.1587], ["C", 0.1667, 0.3333, 0.1587], ["C", 0.3333, 0.6667, 0.1587], ["C", 0.3333, 0.1667, 0.1587], ["C", 0.5, 0.5, 0.1587], ["C", 0.6667, 0.8333, 0.1587], ["C", 0.5, 1.0, 0.1587], ["C", 0.6667, 0.3333, 0.1587], ["C", 0.8333, 0.6667, 0.1587], ["C", 0.8333, 0.1667, 0.1587], ["Si", 1.0, 0.5, 0.1955], ["Si", 0.1667, 0.8333, 0.1955], ["Si", 0.0, 0.0, 0.1955], ["Si", 0.1667, 0.3333, 0.1955], ["Si", 0.3333, 0.6667, 0.1955], ["Si", 0.3333, 0.1667, 0.1955], ["Si", 0.5, 0.5, 0.1955], ["Si", 0.6667, 0.8333, 0.1955], ["Si", 0.5, 1.0, 0.1955], ["Si", 0.6667, 0.3333, 0.1955], ["Si", 0.8333, 0.6667, 0.1955], ["Si", 0.8333, 0.1667, 0.1955], ["C", 0.1667, 0.6667, 0.2077], ["C", 0.3333, 0.0, 0.2077], ["C", 0.1667, 0.1667, 0.2077], ["C", 0.3333, 0.5, 0.2077], ["C", 0.5, 0.8333, 0.2077], ["C", 0.5, 0.3333, 0.2077], ["C", 0.6667, 0.6667, 0.2077], ["C", 0.8333, 0.0, 0.2077], ["C", 0.6667, 0.1667, 0.2077], ["C", 0.8333, 0.5, 0.2077], ["C", 0.0, 0.8333, 0.2077], ["C", 0.0, 0.3333, 0.2077], ["H", 0.1667, 0.6667, 0.2285], ["H", 0.3333, 0.0, 0.2285], ["H", 0.1667, 0.1667, 0.2285], ["H", 0.3333, 0.5, 0.2285], ["H", 0.5, 0.8333, 0.2285], ["H", 0.5, 0.3333, 0.2285], ["H", 0.6667, 0.6667, 0.2285], ["H", 0.8333, 0.0, 0.2285], ["H", 0.6667, 0.1667, 0.2285], ["H", 0.8333, 0.5, 0.2285], ["H", 0.0, 0.8333, 0.2285], ["H", 0.0, 0.3333, 0.2285], ["O", 0.4741, 0.633, 0.7358], ["Sr", 0.4596, 0.621, 0.9297], ["Sr", 0.317, 0.6948, 0.7622], ["O", 0.474, 0.3329, 0.6123], ["Sr", 0.7631, 0.9686, 0.9469], ["O", 0.853, 0.6862, 0.9673], ["Sr", 0.1607, 0.5887, 0.8379], ["Sr", 0.7872, 0.9693, 0.5955], ["O", 0.3548, 0.6809, 0.5639], ["O", 0.0018, 0.5373, 0.5642], ["O", 0.7515, 0.1296, 0.8498], ["O", 0.0054, 0.042, 0.6297], ["Al", 0.7025, 0.0874, 0.7534], ["Sr", 0.1871, 0.5623, 0.6644], ["Sr", 0.5624, 0.5587, 0.8134], ["N", 0.7616, 0.821, 0.8079], ["O", 0.9348, 0.4121, 0.6799], ["Sr", 0.5035, 0.8674, 0.7106], ["O", 0.234, 0.7285, 0.7025], ["N", 0.1319, 0.3024, 0.5704], ["O", 0.378, 0.8649, 0.904], ["O", 0.8443, 0.2003, 0.9683], ["Sr", 0.4895, 0.5417, 0.694], ["Sr", 0.1503, 0.6212, 0.9331], ["O", 0.7457, 0.5014, 0.8027], ["Sr", 0.7892, 0.4204, 0.6432], ["O", 0.5162, 0.7253, 0.6094], ["Al", 0.1594, 0.4133, 0.7954], ["N", 0.6772, 0.358, 0.5674], ["O", 0.6793, 0.4976, 0.6775], ["Sr", 0.1058, 0.0552, 0.723], ["Sr", 0.6321, 0.9533, 0.8849], ["N", 0.9163, 0.0921, 0.9096], ["N", 0.0956, 0.555, 0.7924], ["N", 0.4434, 0.0247, 0.6827], ["Sr", 0.8566, 0.655, 0.5754], ["Sr", 0.0582, 0.8413, 0.6337], ["O", 0.9923, 0.4923, 0.9696], ["O", 0.1357, 0.3622, 0.8304], ["Sr", 0.5218, 0.9203, 0.6457], ["Al", 0.929, 0.1089, 0.7735], ["O", 0.8794, 0.4125, 0.9222], ["N", 0.9935, 0.9989, 0.9667], ["O", 0.0276, 0.155, 0.6878], ["N", 0.024, 0.8402, 0.9186], ["O", 0.965, 0.5999, 0.8603], ["Sr", 0.1509, 0.8382, 0.88], ["Al", 0.9192, 0.9237, 0.9006], ["O", 0.3256, 0.4394, 0.6559], ["Sr", 0.9577, 0.2778, 0.7164], ["O", 0.3481, 0.1915, 0.9675], ["Sr", 0.5924, 0.579, 0.6366], ["Sr", 0.9776, 0.1112, 0.8393], ["Sr", 0.9558, 0.2317, 0.6475], ["O", 0.5296, 0.9943, 0.968], ["Sr", 0.6434, 0.9821, 0.8101], ["Sr", 0.7923, 0.7076, 0.8579], ["Sr", 0.9085, 0.3153, 0.5837], ["O", 0.4895, 0.3709, 0.9217], ["Sr", 0.8685, 0.9159, 0.6731], ["Al", 0.5161, 0.3639, 0.5787], ["N", 0.8819, 0.9524, 0.7992], ["Sr", 0.3618, 0.387, 0.754], ["N", 0.681, 0.0705, 0.5589], ["Al", 0.8337, 0.3509, 0.9537], ["Al", 0.509, 0.6817, 0.5765], ["O", 0.2507, 0.7971, 0.6458], ["Sr", 0.7164, 0.7744, 0.7551], ["Sr", 0.1948, 0.6823, 0.5953], ["O", 0.3761, 0.1937, 0.5645], ["O", 0.9516, 0.9609, 0.5636], ["Sr", 0.571, 0.2584, 0.7027], ["N", 0.714, 0.774, 0.9029], ["O", 0.3357, 0.6663, 0.9669], ["O", 0.5367, 0.9359, 0.7629], ["O", 0.3551, 0.5294, 0.791], ["N", 0.5028, 0.515, 0.5667], ["N", 0.1632, 0.8574, 0.5709], ["Sr", 0.1343, 0.2306, 0.9397], ["O", 0.5033, 0.4994, 0.9687], ["O", 0.5866, 0.4641, 0.8547], ["Sr", 0.3696, 0.0039, 0.9385], ["Sr", 0.958, 0.738, 0.7928], ["O", 0.6682, 0.8064, 0.5617], ["O", 0.8352, 0.6444, 0.621], ["O", 0.161, 0.8382, 0.9678], ["Sr", 0.9463, 0.6368, 0.7042], ["Sr", 0.2815, 0.4288, 0.607], ["N", 0.6672, 0.3429, 0.9661], ["N", 0.0845, 0.8874, 0.6828], ["Sr", 0.7511, 0.379, 0.8407], ["O", 0.7265, 0.1384, 0.6223], ["O", 0.8001, 0.1735, 0.7833], ["N", 0.2269, 0.4546, 0.9084], ["O", 0.8917, 0.686, 0.7487], ["O", 0.0617, 0.4499, 0.6221], ["O", 0.7196, 0.2358, 0.7356], ["Sr", 0.8494, 0.4245, 0.7705], ["Al", 0.2555, 0.8749, 0.6803], ["Sr", 0.9735, 0.3237, 0.8897], ["Sr", 0.2579, 0.193, 0.6668], ["Sr", 0.157, 0.0909, 0.5873], ["Sr", 0.7734, 0.5763, 0.9208], ["N", 0.1108, 0.2637, 0.771], ["O", 0.6045, 0.7929, 0.6743], ["Sr", 0.3775, 0.3765, 0.8812], ["Sr", 0.5349, 0.1121, 0.5898], ["Al", 0.5076, 0.3481, 0.9543], ["Al", 0.009, 0.849, 0.9533], ["N", 0.8347, 0.0316, 0.7416], ["O", 0.3493, 0.2732, 0.7131], ["O", 0.9996, 0.9412, 0.8682]]}, "structure_after_r2scan": {"lattice_angstrom": [[9.228, 5.328, 0.0], [-9.228, 5.328, 0.0], [0.0, 0.0, 51.526]], "sites_fractional": [["Si", 0.0037, 0.5065, 0.5326], ["Si", 0.1745, 0.8388, 0.5372], ["Si", 0.9894, 0.9914, 0.5325], ["Si", 0.1528, 0.3195, 0.5374], ["Si", 0.3329, 0.6657, 0.5314], ["Si", 0.3409, 0.168, 0.5319], ["Si", 0.4934, 0.4963, 0.5324], ["Si", 0.6671, 0.8311, 0.531], ["Si", 0.5301, 0.0104, 0.5315], ["Si", 0.6676, 0.3375, 0.5332], ["Si", 0.8341, 0.6685, 0.5209], ["Si", 0.8057, 0.1497, 0.5312], ["C", 0.1693, 0.6707, 0.5206], ["C", 0.3434, 0.0002, 0.5222], ["C", 0.1646, 0.1598, 0.5219], ["C", 0.3259, 0.4944, 0.5208], ["C", 0.5021, 0.8316, 0.5194], ["C", 0.5012, 0.3362, 0.5194], ["C", 0.6636, 0.6636, 0.5187], ["C", 0.8302, 0.9972, 0.519], ["C", 0.6668, 0.1787, 0.5161], ["C", 0.835, 0.5013, 0.5192], ["C", 0.0043, 0.8341, 0.5197], ["C", 0.9902, 0.328, 0.5227], ["Si", 0.1677, 0.6679, 0.4838], ["Si", 0.336, 0.9993, 0.4843], ["Si", 0.1663, 0.1661, 0.4843], ["Si", 0.3304, 0.4972, 0.484], ["Si", 0.5001, 0.8336, 0.4829], ["Si", 0.4999, 0.3333, 0.4832], ["Si", 0.6644, 0.6658, 0.4818], ["Si", 0.8331, 0.0003, 0.4828], ["Si", 0.6661, 0.1691, 0.4815], ["Si", 0.8332, 0.498, 0.4821], ["Si", 0.0033, 0.835, 0.4824], ["Si", 0.9983, 0.332, 0.4845], ["C", 0.1667, 0.5, 0.4709], ["C", 0.3333, 0.8333, 0.4709], ["C", 0.1667, 1.0, 0.4709], ["C", 0.3333, 0.3333, 0.4709], ["C", 0.5, 0.6667, 0.4709], ["C", 0.5, 0.1667, 0.4709], ["C", 0.6667, 0.5, 0.4709], ["C", 0.8333, 0.8333, 0.4709], ["C", 0.6667, 1.0, 0.4709], ["C", 0.8333, 0.3333, 0.4709], ["C", 0.0, 0.6667, 0.4709], ["C", 0.0, 0.1667, 0.4709], ["Si", 0.1667, 0.5, 0.4341], ["Si", 0.3333, 0.8333, 0.4341], ["Si", 0.1667, 1.0, 0.4341], ["Si", 0.3333, 0.3333, 0.4341], ["Si", 0.5, 0.6667, 0.4341], ["Si", 0.5, 0.1667, 0.4341], ["Si", 0.6667, 0.5, 0.4341], ["Si", 0.8333, 0.8333, 0.4341], ["Si", 0.6667, 1.0, 0.4341], ["Si", 0.8333, 0.3333, 0.4341], ["Si", 0.0, 0.6667, 0.4341], ["Si", 0.0, 0.1667, 0.4341], ["C", 0.1667, 0.6667, 0.4219], ["C", 0.3333, 0.0, 0.4219], ["C", 0.1667, 0.1667, 0.4219], ["C", 0.3333, 0.5, 0.4219], ["C", 0.5, 0.8333, 0.4219], ["C", 0.5, 0.3333, 0.4219], ["C", 0.6667, 0.6667, 0.4219], ["C", 0.8333, 0.0, 0.4219], ["C", 0.6667, 0.1667, 0.4219], ["C", 0.8333, 0.5, 0.4219], ["C", 0.0, 0.8333, 0.4219], ["C", 0.0, 0.3333, 0.4219], ["Si", 0.1667, 0.6667, 0.3852], ["Si", 0.3333, 0.0, 0.3852], ["Si", 0.1667, 0.1667, 0.3852], ["Si", 0.3333, 0.5, 0.3852], ["Si", 0.5, 0.8333, 0.3852], ["Si", 0.5, 0.3333, 0.3852], ["Si", 0.6667, 0.6667, 0.3852], ["Si", 0.8333, 0.0, 0.3852], ["Si", 0.6667, 0.1667, 0.3852], ["Si", 0.8333, 0.5, 0.3852], ["Si", 0.0, 0.8333, 0.3852], ["Si", 0.0, 0.3333, 0.3852], ["C", 1.0, 0.5, 0.3731], ["C", 0.1667, 0.8333, 0.3731], ["C", 0.0, 0.0, 0.3731], ["C", 0.1667, 0.3333, 0.3731], ["C", 0.3333, 0.6667, 0.3731], ["C", 0.3333, 0.1667, 0.3731], ["C", 0.5, 0.5, 0.3731], ["C", 0.6667, 0.8333, 0.3731], ["C", 0.5, 1.0, 0.3731], ["C", 0.6667, 0.3333, 0.3731], ["C", 0.8333, 0.6667, 0.3731], ["C", 0.8333, 0.1667, 0.3731], ["Si", 1.0, 0.5, 0.3364], ["Si", 0.1667, 0.8333, 0.3364], ["Si", 0.0, 0.0, 0.3364], ["Si", 0.1667, 0.3333, 0.3364], ["Si", 0.3333, 0.6667, 0.3364], ["Si", 0.3333, 0.1667, 0.3364], ["Si", 0.5, 0.5, 0.3364], ["Si", 0.6667, 0.8333, 0.3364], ["Si", 0.5, 1.0, 0.3364], ["Si", 0.6667, 0.3333, 0.3364], ["Si", 0.8333, 0.6667, 0.3364], ["Si", 0.8333, 0.1667, 0.3364], ["C", 0.1667, 0.6667, 0.3241], ["C", 0.3333, 0.0, 0.3241], ["C", 0.1667, 0.1667, 0.3241], ["C", 0.3333, 0.5, 0.3241], ["C", 0.5, 0.8333, 0.3241], ["C", 0.5, 0.3333, 0.3241], ["C", 0.6667, 0.6667, 0.3241], ["C", 0.8333, 0.0, 0.3241], ["C", 0.6667, 0.1667, 0.3241], ["C", 0.8333, 0.5, 0.3241], ["C", 0.0, 0.8333, 0.3241], ["C", 0.0, 0.3333, 0.3241], ["H", 0.1667, 0.6667, 0.3034], ["H", 0.3333, 0.0, 0.3034], ["H", 0.1667, 0.1667, 0.3034], ["H", 0.3333, 0.5, 0.3034], ["H", 0.5, 0.8333, 0.3034], ["H", 0.5, 0.3333, 0.3034], ["H", 0.6667, 0.6667, 0.3034], ["H", 0.8333, 0.0, 0.3034], ["H", 0.6667, 0.1667, 0.3034], ["H", 0.8333, 0.5, 0.3034], ["H", 0.0, 0.8333, 0.3034], ["H", 0.0, 0.3333, 0.3034], ["Si", 0.9997, 0.4999, 0.0007], ["Si", 0.167, 0.833, 0.9995], ["Si", 0.0009, 0.9992, 0.9987], ["Si", 0.1669, 0.3341, 0.9986], ["Si", 0.333, 0.6639, 0.9976], ["Si", 0.3315, 0.1668, 1.0], ["Si", 0.4979, 0.4997, 0.0004], ["Si", 0.6663, 0.8337, 0.0071], ["Si", 0.508, 0.0013, 0.9983], ["Si", 0.666, 0.3346, 0.9992], ["Si", 0.8381, 0.6683, 0.9995], ["Si", 0.8363, 0.1759, 0.0], ["C", 0.1687, 0.6673, 0.0113], ["C", 0.3369, 0.0003, 0.0106], ["C", 0.1659, 0.1648, 0.0122], ["C", 0.3349, 0.5023, 0.012], ["C", 0.4979, 0.8314, 0.0121], ["C", 0.4993, 0.3337, 0.0123], ["C", 0.6686, 0.6664, 0.0117], ["C", 0.8341, 0.0042, 0.0115], ["C", 0.6679, 0.1689, 0.0121], ["C", 0.8327, 0.501, 0.0123], ["C", 0.0015, 0.8338, 0.0124], ["C", 0.0013, 0.3354, 0.013], ["Si", 0.1669, 0.6663, 0.0483], ["Si", 0.334, 0.0003, 0.0481], ["Si", 0.1668, 0.1665, 0.0484], ["Si", 0.3323, 0.4994, 0.0484], ["Si", 0.4985, 0.8326, 0.0493], ["Si", 0.4993, 0.3328, 0.0487], ["Si", 0.6668, 0.6658, 0.0495], ["Si", 0.8342, 0.0018, 0.0493], ["Si", 0.6668, 0.1676, 0.0485], ["Si", 0.8335, 0.5001, 0.0487], ["Si", 0.0011, 0.8335, 0.0486], ["Si", 0.0005, 0.3338, 0.0489], ["C", 0.1667, 0.5, 0.061], ["C", 0.3333, 0.8333, 0.061], ["C", 0.1667, 1.0, 0.061], ["C", 0.3333, 0.3333, 0.061], ["C", 0.5, 0.6667, 0.061], ["C", 0.5, 0.1667, 0.061], ["C", 0.6667, 0.5, 0.061], ["C", 0.8333, 0.8333, 0.061], ["C", 0.6667, 1.0, 0.061], ["C", 0.8333, 0.3333, 0.061], ["C", 0.0, 0.6667, 0.061], ["C", 0.0, 0.1667, 0.061], ["Si", 0.1667, 0.5, 0.0977], ["Si", 0.3333, 0.8333, 0.0977], ["Si", 0.1667, 1.0, 0.0977], ["Si", 0.3333, 0.3333, 0.0977], ["Si", 0.5, 0.6667, 0.0977], ["Si", 0.5, 0.1667, 0.0977], ["Si", 0.6667, 0.5, 0.0977], ["Si", 0.8333, 0.8333, 0.0977], ["Si", 0.6667, 1.0, 0.0977], ["Si", 0.8333, 0.3333, 0.0977], ["Si", 0.0, 0.6667, 0.0977], ["Si", 0.0, 0.1667, 0.0977], ["C", 0.1667, 0.6667, 0.11], ["C", 0.3333, 0.0, 0.11], ["C", 0.1667, 0.1667, 0.11], ["C", 0.3333, 0.5, 0.11], ["C", 0.5, 0.8333, 0.11], ["C", 0.5, 0.3333, 0.11], ["C", 0.6667, 0.6667, 0.11], ["C", 0.8333, 0.0, 0.11], ["C", 0.6667, 0.1667, 0.11], ["C", 0.8333, 0.5, 0.11], ["C", 0.0, 0.8333, 0.11], ["C", 0.0, 0.3333, 0.11], ["Si", 0.1667, 0.6667, 0.1466], ["Si", 0.3333, 0.0, 0.1466], ["Si", 0.1667, 0.1667, 0.1466], ["Si", 0.3333, 0.5, 0.1466], ["Si", 0.5, 0.8333, 0.1466], ["Si", 0.5, 0.3333, 0.1466], ["Si", 0.6667, 0.6667, 0.1466], ["Si", 0.8333, 0.0, 0.1466], ["Si", 0.6667, 0.1667, 0.1466], ["Si", 0.8333, 0.5, 0.1466], ["Si", 0.0, 0.8333, 0.1466], ["Si", 0.0, 0.3333, 0.1466], ["C", 1.0, 0.5, 0.1587], ["C", 0.1667, 0.8333, 0.1587], ["C", 0.0, 0.0, 0.1587], ["C", 0.1667, 0.3333, 0.1587], ["C", 0.3333, 0.6667, 0.1587], ["C", 0.3333, 0.1667, 0.1587], ["C", 0.5, 0.5, 0.1587], ["C", 0.6667, 0.8333, 0.1587], ["C", 0.5, 1.0, 0.1587], ["C", 0.6667, 0.3333, 0.1587], ["C", 0.8333, 0.6667, 0.1587], ["C", 0.8333, 0.1667, 0.1587], ["Si", 1.0, 0.5, 0.1955], ["Si", 0.1667, 0.8333, 0.1955], ["Si", 0.0, 0.0, 0.1955], ["Si", 0.1667, 0.3333, 0.1955], ["Si", 0.3333, 0.6667, 0.1955], ["Si", 0.3333, 0.1667, 0.1955], ["Si", 0.5, 0.5, 0.1955], ["Si", 0.6667, 0.8333, 0.1955], ["Si", 0.5, 1.0, 0.1955], ["Si", 0.6667, 0.3333, 0.1955], ["Si", 0.8333, 0.6667, 0.1955], ["Si", 0.8333, 0.1667, 0.1955], ["C", 0.1667, 0.6667, 0.2077], ["C", 0.3333, 0.0, 0.2077], ["C", 0.1667, 0.1667, 0.2077], ["C", 0.3333, 0.5, 0.2077], ["C", 0.5, 0.8333, 0.2077], ["C", 0.5, 0.3333, 0.2077], ["C", 0.6667, 0.6667, 0.2077], ["C", 0.8333, 0.0, 0.2077], ["C", 0.6667, 0.1667, 0.2077], ["C", 0.8333, 0.5, 0.2077], ["C", 0.0, 0.8333, 0.2077], ["C", 0.0, 0.3333, 0.2077], ["H", 0.1667, 0.6667, 0.2285], ["H", 0.3333, 0.0, 0.2285], ["H", 0.1667, 0.1667, 0.2285], ["H", 0.3333, 0.5, 0.2285], ["H", 0.5, 0.8333, 0.2285], ["H", 0.5, 0.3333, 0.2285], ["H", 0.6667, 0.6667, 0.2285], ["H", 0.8333, 0.0, 0.2285], ["H", 0.6667, 0.1667, 0.2285], ["H", 0.8333, 0.5, 0.2285], ["H", 0.0, 0.8333, 0.2285], ["H", 0.0, 0.3333, 0.2285], ["O", 0.4524, 0.5819, 0.7358], ["Sr", 0.446, 0.5944, 0.9296], ["Sr", 0.2971, 0.6413, 0.7627], ["O", 0.4677, 0.3144, 0.6109], ["Sr", 0.7506, 0.9537, 0.948], ["O", 0.8474, 0.6805, 0.9677], ["Sr", 0.129, 0.5334, 0.8331], ["Sr", 0.7896, 0.9638, 0.5952], ["O", 0.35, 0.6743, 0.5635], ["O", 0.9992, 0.5285, 0.5639], ["O", 0.7092, 0.0827, 0.8466], ["O", 0.013, 0.0375, 0.6269], ["Al", 0.693, 0.0325, 0.7503], ["Sr", 0.1741, 0.5318, 0.6643], ["Sr", 0.5306, 0.5185, 0.8148], ["N", 0.7397, 0.7738, 0.8071], ["O", 0.9248, 0.3787, 0.6806], ["Sr", 0.4759, 0.8212, 0.7109], ["O", 0.2158, 0.6924, 0.7012], ["N", 0.1248, 0.2911, 0.5696], ["O", 0.3569, 0.862, 0.9017], ["O", 0.8427, 0.1928, 0.9678], ["Sr", 0.4746, 0.4962, 0.6951], ["Sr", 0.1446, 0.6123, 0.9334], ["O", 0.6834, 0.4278, 0.7998], ["Sr", 0.7853, 0.3974, 0.6438], ["O", 0.489, 0.6924, 0.6101], ["Al", 0.1265, 0.3481, 0.7917], ["N", 0.6752, 0.3511, 0.5665], ["O", 0.6674, 0.4637, 0.6766], ["Sr", 0.12, 0.0341, 0.7261], ["Sr", 0.6012, 0.9225, 0.8845], ["N", 0.8965, 0.0685, 0.91], ["N", 0.0602, 0.4867, 0.7868], ["N", 0.4276, 0.9874, 0.6816], ["Sr", 0.8509, 0.6401, 0.5762], ["Sr", 0.0266, 0.8202, 0.6381], ["O", 0.9853, 0.4869, 0.9691], ["O", 0.0935, 0.3, 0.8258], ["Sr", 0.507, 0.8883, 0.6458], ["Al", 0.9149, 0.0471, 0.7712], ["O", 0.8711, 0.3993, 0.9217], ["N", 0.986, 0.9886, 0.9663], ["O", 0.0291, 0.137, 0.6885], ["N", 0.0028, 0.8163, 0.9184], ["O", 0.9431, 0.5823, 0.8494], ["Sr", 0.1288, 0.8134, 0.8784], ["Al", 0.8967, 0.8987, 0.901], ["O", 0.3158, 0.4106, 0.6561], ["Sr", 0.9635, 0.253, 0.7196], ["O", 0.3408, 0.1821, 0.9676], ["Sr", 0.5851, 0.5624, 0.6387], ["Sr", 0.9331, 0.0545, 0.8366], ["Sr", 0.9437, 0.1992, 0.6492], ["O", 0.5267, 0.9901, 0.9675], ["Sr", 0.6107, 0.9361, 0.808], ["Sr", 0.7638, 0.6746, 0.8594], ["Sr", 0.906, 0.3065, 0.5844], ["O", 0.4771, 0.3528, 0.9225], ["Sr", 0.8438, 0.8906, 0.6888], ["Al", 0.5135, 0.3549, 0.5781], ["N", 0.8699, 0.895, 0.7954], ["Sr", 0.3664, 0.3442, 0.7565], ["N", 0.676, 0.0651, 0.558], ["Al", 0.8296, 0.3413, 0.9537], ["Al", 0.4978, 0.6662, 0.577], ["O", 0.2245, 0.7682, 0.6454], ["Sr", 0.6985, 0.7218, 0.7569], ["Sr", 0.1887, 0.6713, 0.5964], ["O", 0.3737, 0.1874, 0.5635], ["O", 0.948, 0.95, 0.563], ["Sr", 0.5693, 0.2214, 0.7016], ["N", 0.6915, 0.7484, 0.9029], ["O", 0.337, 0.6643, 0.9662], ["O", 0.5222, 0.8876, 0.7593], ["O", 0.3231, 0.4718, 0.7903], ["N", 0.4985, 0.5051, 0.566], ["N", 0.166, 0.8499, 0.5699], ["Sr", 0.1217, 0.2165, 0.9408], ["O", 0.5042, 0.4938, 0.9685], ["O", 0.561, 0.4271, 0.855], ["Sr", 0.3627, 0.9972, 0.9386], ["Sr", 0.9189, 0.6688, 0.7959], ["O", 0.6563, 0.7982, 0.5624], ["O", 0.8223, 0.6168, 0.6206], ["O", 0.1558, 0.8315, 0.9673], ["Sr", 0.9375, 0.5996, 0.7061], ["Sr", 0.2709, 0.4024, 0.6084], ["N", 0.6641, 0.3369, 0.9656], ["N", 0.0694, 0.8593, 0.6853], ["Sr", 0.7136, 0.3347, 0.8402], ["O", 0.7159, 0.1166, 0.622], ["O", 0.7889, 0.1122, 0.78], ["N", 0.2114, 0.4339, 0.9068], ["O", 0.8522, 0.6137, 0.7488], ["O", 0.0517, 0.4248, 0.6223], ["O", 0.7086, 0.1812, 0.733], ["Sr", 0.8085, 0.3653, 0.769], ["Al", 0.2369, 0.8423, 0.6803], ["Sr", 0.9581, 0.2965, 0.8904], ["Sr", 0.2437, 0.1609, 0.668], ["Sr", 0.1566, 0.0717, 0.5872], ["Sr", 0.7603, 0.562, 0.9248], ["N", 0.0976, 0.2038, 0.7662], ["O", 0.5932, 0.7593, 0.6736], ["Sr", 0.3582, 0.3417, 0.8828], ["Sr", 0.5296, 0.1038, 0.5909], ["Al", 0.4995, 0.3363, 0.9554], ["Al", 0.0018, 0.8392, 0.9533], ["N", 0.8228, 0.9745, 0.737], ["O", 0.3529, 0.2415, 0.7135], ["O", 0.9709, 0.9108, 0.8683]]}, "definitions": "The barrier for holes is the channel's valence edge less the insulator's, and that for electrons is the insulator's conduction edge less the channel's. By our own rule, the glass's valence edge passes over one filled level for every 20 anions, which in oxides usually puts it 0.2 to 0.7 eV under the highest, and with nitrogen can put it further. Its conduction edge passes over up to as many empty levels that are spread over fewer than ten atoms.", "notes_on_the_results": {"why_null": "Most of this design's stacks have no gap, so charge can cross their interfaces and pin the line-up. The mean barriers are left null, as are those of each stack with no gap."}, "run_times": ["r²SCAN and HSE06 on the channel's crystal (8 atoms): 8 s on 16 vCPUs (Intel Xeon).", "melt, quench and vibrations of the glass with PET-MAD, 6 runs (108 atoms): 1,659 to 2,059 s each on 4 vCPUs (AMD EPYC).", "r²SCAN relaxation of the glass in the DFT code, 5 runs (108 atoms): 147 to 1,600 s each on 16 vCPUs (AMD EPYC, Intel Xeon).", "levels of the glass in the DFT code, once with HSE06 and twice with dielectric-dependent PBE0, 5 runs (108 atoms): 513 to 756 s each on 16 vCPUs (Intel Xeon).", "r²SCAN relaxation of the glass in the DFT code, with no result: 1,129 s on 16 vCPUs (Intel Xeon).", "melt and quench of the insulator on the channel with PET-MAD, 10 runs (280 atoms): 734 to 1,917 s each on 16 vCPUs (AMD EPYC, Intel Xeon).", "r²SCAN relaxation of the stack in the DFT code, 10 runs (376 atoms): 388 to 1,860 s each on 16 vCPUs (Intel Xeon)."]}